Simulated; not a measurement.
{"formula": "Fe3RhSb8", "space_group": "P2/m", "property": "electric field gradients and quadrupole couplings", "method": {"name": "r²SCAN", "program": "dft", "known_error": "In our tests on 74 crystals, none a known magnet or with a U, 83 quadrupole couplings lay typically 10% from the measured ones, but small ones can be far off, and in four salts with nearly degenerate d orbitals Fe's Mössbauer splittings were mostly 1.6 to 3 times too large."}, "notes": ["The gradients are for atoms at rest. Vzz is the tensor's principal value of largest size. A coupling is the size of eQVzz/h, for the isotope's tabulated quadrupole moment Q (Stone, IAEA, INDC(NDS)-0833, 2021). A site's number counts its element's sites in the structure's order.", "Spin–orbit coupling is left out, which can move the gradients at and beside Sb. In our tests it moved some heavy elements' by next to nothing, and Bi's in Bi₂Se₃ by over half.", "The remaining notes are on the crystal's structure and ground state.", "r²SCAN puts the magnetic metals Cr, Fe and Co too low in energy beside many of their compounds, so one that has been made can seem unstable, most of all where that element is among its competing phases.", "r²SCAN can give a metal moments that are too large, or that the real one lacks, and can choose the wrong order."], "caution": "Some of these results are doubtful; see the notes after them.", "values": {"sites": {"Fe1": {"Vzz_1e21_V_per_m2": -7.3, "asymmetry": 0.84}, "Fe2": {"Vzz_1e21_V_per_m2": -7.5, "asymmetry": 0.68}, "Rh": {"Vzz_1e21_V_per_m2": 5.31, "asymmetry": 0.7}, "Sb1": {"Vzz_1e21_V_per_m2": -20.6, "asymmetry": 0.17, "isotope": "121Sb", "quadrupole_coupling_size_MHz": 270, "highest_NQR_line_MHz": 80.5}, "Sb2": {"Vzz_1e21_V_per_m2": -23.5, "asymmetry": 0.1, "isotope": "121Sb", "quadrupole_coupling_size_MHz": 308, "highest_NQR_line_MHz": 92.3}, "Sb3": {"Vzz_1e21_V_per_m2": -22.9, "asymmetry": 0.16, "isotope": "121Sb", "quadrupole_coupling_size_MHz": 301, "highest_NQR_line_MHz": 89.7}, "Sb4": {"Vzz_1e21_V_per_m2": -23.6, "asymmetry": 0.28, "isotope": "121Sb", "quadrupole_coupling_size_MHz": 310, "highest_NQR_line_MHz": 91.7}}}, "structure": {"cell": {"a": 5.69, "b": 3.439, "c": 13.112, "beta": 89.93}, "sites": [["Fe", "1a", 0, 0, 0], ["Fe", "2n", 0.5008, 0.5, 0.7514], ["Rh", "1c", 0, 0, 0.5], ["Sb", "2m", 0.1991, 0, 0.6825], ["Sb", "2m", 0.1978, 0, 0.1781], ["Sb", "2n", 0.3032, 0.5, 0.9297], ["Sb", "2n", 0.3107, 0.5, 0.4276]], "relaxed_in": "r²SCAN", "starting_structure": "a calculated one, made by putting other elements into a structure from the Materials Project or the Crystallography Open Database and relaxing it with the learned potential PET-OMat"}, "ground_state": {"method": "r²SCAN", "program": "dft", "energy_above_hull_meV_per_atom": 85, "magnetic_order": "ferrimagnetic", "kind_of_order_is_decided_in_this_method": false}, "notes_on_the_results": {"notes": ["By Löwdin's projections, Sb2's p orbital along the axis of Vzz holds 1.27 electrons, and the two across it 1.07 each on average; Sb3's p orbital along the axis of Vzz holds 1.27 electrons, and the two across it 1.07 each on average; Sb4's p orbital along the axis of Vzz holds 1.22 electrons, and the two across it 1.02 each on average. These counts move charge from anions to cations, so they compare only between sites with like neighbours, and to about 0.03 electron. In our tests such counts followed large changes of a gradient, but not always those of about 10%.", "At Fe1, Fe2 and Rh, a coarser mesh of k-points may change the gradient by up to a quarter, or by 0.04 × 10²¹ V/m² where it is small.", "The gradients are those of the magnetic state, whose order, uneven filling of the orbitals or slight distortion can give a site a gradient or an asymmetry that the structure's symmetry forbids. Where it makes a site's atoms differ, the largest is given. Vzz runs from −20.6 to −19.4 at Sb1, from −23.5 to −19.3 at Sb2, from −22.9 to −19.3 at Sb3, from −23.6 to −18.2 at Sb4, from −7.30 to +4.13 at Fe1 and from −7.50 to +3.94 at Fe2. An NQR line leaves out the hyperfine field of that order, which would split it.", "Where the asymmetry is near 1, Vzz's sign and axis say little.", "The remaining notes are on the crystal's structure and ground state.", "The magnetic order is undecided, since the lowest states are too close to rank with confidence.", "In its magnetic order, a distortion shifts atoms by up to 0.05 Å, which is averaged out in the structure that is given."]}, "run_times": {"this_property": ["r²SCAN single point with electric field gradients, 2 runs (24 atoms, spin-polarised): 3.1 min (168 k-points) and 3.9 min (392 k-points) on 16 vCPUs (AMD EPYC).", "r²SCAN single point (24 atoms, 168 k-points, spin-polarised): 4.5 min on 16 vCPUs (AMD EPYC).", "Together these used 3.1 vCPU-hours."]}}